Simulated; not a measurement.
{"film": "organosilicate glass (SiCOH) with one methyl group to three Si", "gas": "H₂O", "method": "Plane-wave PAW DFT in VASP 6.6.1, at Γ, in fixed periodic cells with one neutral molecule or atom of the gas. The learned potential PET-MAD-S 1.6, with D3, proposed the sites and paths, and chose the optimiser's steps. Any structure here was then relaxed on r²SCAN+rVV10's own forces, with a cutoff of 400 eV and VASP's standard PAW datasets for most non-metals. Those settings also gave the vibrations, and leave multiple bonds such as N₂'s about 1% too long. Energies are single points at those structures, with more accurate datasets and a cutoff of 600 eV, in r²SCAN+rVV10, rev-vdW-DF2, PBE0-D3(BJ) and r²SCAN. The last lacks long-range dispersion, and any of them may prefer another site or path than the first's. Spin is assumed to be absent. Energies have no zero-point or thermal term, unless they say so.", "cells": "The film is modelled by 5 periodic cells, with no surface, which were chosen from 12 for a low energy and a wide gap. Each was built from chosen groups, with no dangling bond, by Wooten, Winer and Weaire's bond switching on our own rough springs, at a chosen 1.72 g/cm³, so its chemistry is assumed, and a deposited film has more defects. The learned potential PET-MAD-S 1.6 then relaxed each, with or without a brief anneal, and kept whichever of 60 or more local disturbances lowered it, and r²SCAN+rVV10 relaxed it to zero stress. This case tried 5 of them, with their atoms relaxed again in VASP.", "check_against_measurements": "This case has no verdict of its own. r²SCAN+rVV10's medians, with zero-point energy, were compared with measurements by marks that were set beforehand. Plain, melt-quenched amorphous SiO₂ passes, against silica glass. For He, Ne, H₂, O₂, Ar and N₂ the barriers to diffusion are off by 0.11 eV (14%) on average, and the permeabilities, at 200 to 1,000 °C, by a factor of 5. With Kr too, the permeabilities' activation energies are off by 0.16 eV (19%). Ar's barriers are too high, and O₂'s and N₂'s too low. SiO₂ of ordinary density that was built by bond switching is too open: its permeabilities are about 30 times too high, and their activation energies just miss their mark of 25%. A looser set of four barriers to diffusion, whose real films may differ from these cells, is off by 44%, and misses its mark of 35%. He's in amorphous ZrSiO₄ is within 1%, and water's is too low by under 10% in SiO₂ and by about a quarter in porous SiCOH, but H₂'s in hydrogenated carbon is six times too high. Against membranes that probably have pores or defects, with no mark, the activation energies of He and H₂ in SiC:H are six to eight times too high, and in the most methylated SiCOH, He's is about 20% too high and CO₂'s a third of the measured one. So a deposited film may pass a gas far more easily than these cells do.", "known_errors": "These are of the barrier to permeation in r²SCAN+rVV10, with percentages of the values' mean size. A case's cells scatter by 0.42 eV (37%) on average, as a standard deviation, so a median of five is itself rough. In cells of 22 films, nearly all of light elements, eight k-points or single points in a second code (our DFT code) each moved it by under 0.01 eV (under 1%) on average. Relaxing at the final settings moved it by 0.02 eV (1%), mostly through one cell that fell by a fifth. In the learned potential, eight copies of the cell with one molecule lowered it by 0.04 eV (3%) on average, and by up to 0.12 eV, in the 20 that converged. A harder search from another seed gave the same value, to 0.03 eV, in 24 of 28 cells, a lower one in two, a higher one in one, and no path in one. ", "film_alone": {"atoms_in_a_cell": {"Si": 30, "C": 10, "O": 55, "H": 30}, "density_g_per_cm3": 1.81, "median_gap_at_Γ_eV": {"r²SCAN+rVV10": 6.2, "rev-vdW-DF2": 5.37, "PBE0-D3(BJ)": 8.0, "r²SCAN": 6.34}}, "definitions": "A cell's path is the lowest that was found on which the gas can go on without end, in any one direction, through the periodic film. A window is a narrow place between two voids, and a top is a maximum of the energy along a path. The barrier to permeation is the highest top's energy minus the free gas's, and is negative where the whole path lies below that. The barrier to diffusion is that top's energy minus the cell's lowest site's, for a gas that has come to equilibrium among the sites. The gas has to stay whole, with no new covalent bond, though it may bind to a metal's ion, and H₂O, NH₃, HF and H₂ to any cation. Nothing here includes pinholes, cracks, grain boundaries, pores wider than a cell or transport after a reaction, any of which can carry far more in a real film. The potential searched the windows, dropping any hop in which the gas reacts, and it alone shows that a path joins up. DFT converged those of its tops that could be the highest, and their rivals, and then relaxed to both sides of the highest. A ring is a loop of the film's bonds at that top. The gas is followed in straight lines from the top to the minima on both sides, and may cross the smallest ring well before or after the top, which counts only if that ring is still whole. A larger ring is also named if one was found around the gas at the top. A top's lowest vibration is taken for the one along the path, and is left out. The gas's vibrations are harmonic, with the film held. One whose force constant is negative or under 0.05 eV/Å² is listed as soft, and is raised to that wherever it's used. The film's strain energy is that of its atoms as they stand, with the gas taken away, minus the relaxed film's. Two of the film's atoms count as bonded up to 0.33 Å beyond their covalent radii's sum, but not a metal to a metal, Si or Ge, nor two cations that only share an edge. A bond is listed as broken or made only if their distance also changes by more than 0.5 Å.", "cells_with_a_value": 5, "doubts": ["Some of these results are doubtful; see the notes after them."], "median_barrier_to_permeation_eV": {"r²SCAN+rVV10": -0.03, "rev-vdW-DF2": 0.07, "PBE0-D3(BJ)": 0.06, "r²SCAN": 0.15}, "methods_with_dispersion_agree_on_that": {"on_the_sign": false, "spread_eV": 0.1}, "median_barrier_to_diffusion_eV": {"r²SCAN+rVV10": 0.48, "rev-vdW-DF2": 0.55, "PBE0-D3(BJ)": 0.55, "r²SCAN": 0.5}, "r²SCAN+rVV10's_medians_with_the_gas's_zero-point_energy_eV": {"permeation": 0.06, "diffusion": 0.49}, "rough_permeability": {"about": "By transition-state theory at each cell's highest top alone: (kT/h) × (q_top/q_gas) × exp(−E/kT) × L²/(3V) ÷ RT. E is the barrier to permeation with no zero-point energy, L the path's repeat and V the cell's volume. q_top is the partition function of the gas's vibrations there, less the lowest, and q_gas the free ideal gas's in a unit volume, both from the bottoms of their wells. Every method takes r²SCAN+rVV10's vibrations. For a dilute gas, the flux through a film is this times the difference in pressure, divided by the thickness. It leaves out other paths and tops, tunnelling, the film's own motion and any change in the film on heating. It's therefore uncertain by a power of ten at best, and by many where the barrier is high, the film is cold or the cells differ. At 25 °C the median cell's lowest site would be half full at about 1e4 Pa, above which the gas isn't dilute and this may not hold.", "median_log10_of_mol_per_m_s_Pa": {"25 °C": {"r²SCAN+rVV10": -15.5, "rev-vdW-DF2": -17.4, "PBE0-D3(BJ)": -17.5, "r²SCAN": -18.6}, "200 °C": {"r²SCAN+rVV10": -15.3, "rev-vdW-DF2": -16.4, "PBE0-D3(BJ)": -16.3, "r²SCAN": -17.2}, "400 °C": {"r²SCAN+rVV10": -15.1, "rev-vdW-DF2": -15.9, "PBE0-D3(BJ)": -15.7, "r²SCAN": -16.4}}, "r²SCAN+rVV10's_in_each_cell": {"25 °C": [-15.5, -12.1, -17.9, -15.6, -15.4], "200 °C": [-15.5, -12.9, -16.9, -15.3, -15.0], "400 °C": [-15.4, -13.3, -16.3, -15.1, -14.7]}}, "by_cell": {"cell 1": {"search": "The potential tried 74 windows and relaxed 66 hops among 68 sites, in 37,673 force calls. The path repeats after 12.0 Å. DFT was run at 1 of its 10 tops, and at 7 of rival paths.", "highest_top": {"energy_above_the_free_gas_eV": {"r²SCAN+rVV10": -0.08, "rev-vdW-DF2": 0.07, "PBE0-D3(BJ)": 0.05, "r²SCAN": 0.11}, "r²SCAN+rVV10": {"it_is": "a converged saddle", "zero-point_energy_above_the_free_gas's_eV": 0.1, "gas's_wavenumbers_per_cm": [200, 260, 380, 460, 530, 1570, 3760, 3840], "gas's_bonds_Å": [0.965, 0.965], "nearest_contacts_Å": "H···O 1.86, H···O 1.89, H···H 2.18, H···H 2.31, H···H 2.41, H···C 2.60", "gas's_Bader_charge": -0.03, "from_its_centre_to_the_untouched_film's_nearest_atom_Å": 2.58, "film's_largest_move_Å": "H 0.37", "film's_strain_energy_eV": 0.12, "film's_bonds_changed": "none", "gas's_atoms_from_its_centre_Å": "O 0.02 0.01 -0.06; H 0.22 -0.77 0.47; H -0.52 0.60 0.48", "film's_atoms_within_4_Å_of_that_centre": "O 0.81 -2.53 0.42; O -1.16 2.36 0.73; H 0.02 -0.76 2.64; O 2.26 -1.06 -1.25; H -1.69 -0.63 2.20; O 1.34 1.31 -2.14; O -1.27 1.83 -1.89; H -0.78 0.80 2.77; C -0.93 -0.27 2.89; Si 2.61 0.46 -1.64; O 1.45 2.74 0.67; Si 1.76 -2.54 -0.93; Si -2.02 2.57 -0.67; Si 0.02 1.90 -2.85; Si 0.08 3.14 1.41; O 3.31 1.20 -0.40; Si -0.48 -3.46 0.80; O -1.77 -3.15 -0.10; H -3.67 0.84 -0.18; O 0.86 -3.14 -2.13; Si 3.05 2.43 0.61"}}, "barrier_to_diffusion_eV": {"r²SCAN+rVV10": 0.47, "rev-vdW-DF2": 0.57, "PBE0-D3(BJ)": 0.55, "r²SCAN": 0.5}, "the_step_across_that_top_in_r²SCAN+rVV10": {"gas's_move_Å": 3.3, "film's_largest_move_Å": 0.4, "smallest_ring_found_that_the_gas_passes_through": "Si₉O₉", "larger_ring_found_around_the_gas_at_the_top": "Si₁₀O₁₀", "top_above_the_minima_on_its_two_sides,_at_the_relaxations'_settings_eV": [0.13, 0.28]}}, "cell 2": {"search": "The potential tried 74 windows and relaxed 50 hops among 53 sites, in 29,598 force calls. The path repeats after 17.2 Å. DFT was run at 7 of its 14 tops, and at 7 of rival paths.", "highest_top": {"energy_above_the_free_gas_eV": {"r²SCAN+rVV10": -0.21, "rev-vdW-DF2": -0.12, "PBE0-D3(BJ)": -0.14, "r²SCAN": -0.06}, "r²SCAN+rVV10": {"it_is": "a converged saddle", "zero-point_energy_above_the_free_gas's_eV": 0.07, "gas's_wavenumbers_per_cm": [120, 160, 230, 280, 470, 1650, 3730, 3830], "gas's_bonds_Å": [0.967, 0.969], "nearest_contacts_Å": "H···O 1.91, H···H 2.23, O···H 2.25, H···O 2.45, O···H 2.49, H···O 2.63", "gas's_Bader_charge": -0.02, "from_its_centre_to_the_untouched_film's_nearest_atom_Å": 1.86, "film's_largest_move_Å": "H 0.65", "film's_strain_energy_eV": 0.14, "film's_bonds_changed": "none", "gas's_atoms_from_its_centre_Å": "O -0.02 0.05 -0.04; H 0.37 0.12 0.84; H -0.04 -0.91 -0.19", "film's_atoms_within_4_Å_of_that_centre": "H -0.45 0.64 -2.17; H 1.09 2.18 -0.71; H 0.41 2.34 0.90; O 0.01 -2.75 0.31; C 1.19 2.72 0.23; O -0.08 -1.47 2.65; H -1.65 2.41 -1.20; C -0.96 0.23 -3.05; Si -0.62 -2.74 1.81; O -0.68 -2.49 -2.20; H -2.04 0.23 -2.85; Si -0.34 -3.56 -1.06; Si -0.37 -1.46 -3.42; O -2.19 -2.55 1.62; O 3.45 1.10 1.12; H 0.97 3.78 0.05"}}, "barrier_to_diffusion_eV": {"r²SCAN+rVV10": 0.35, "rev-vdW-DF2": 0.39, "PBE0-D3(BJ)": 0.36, "r²SCAN": 0.35}, "the_step_across_that_top_in_r²SCAN+rVV10": {"gas's_move_Å": 3.0, "film's_largest_move_Å": 0.5, "smallest_ring_found_that_the_gas_passes_through": "Si₁₄O₁₄", "top_above_the_minima_on_its_two_sides,_at_the_relaxations'_settings_eV": [0.19, 0.2]}}, "cell 3": {"search": "The potential tried 75 windows and relaxed 74 hops among 79 sites, in 54,151 force calls. The path repeats after 11.7 Å. DFT was run at 1 of its 6 tops, and at 7 of rival paths.", "highest_top": {"energy_above_the_free_gas_eV": {"r²SCAN+rVV10": 0.08, "rev-vdW-DF2": 0.16, "PBE0-D3(BJ)": 0.14, "r²SCAN": 0.24}, "r²SCAN+rVV10": {"it_is": "a converged saddle", "zero-point_energy_above_the_free_gas's_eV": 0.09, "gas's_wavenumbers_per_cm": [180, 220, 290, 340, 650, 1620, 3640, 3820], "gas's_bonds_Å": [0.967, 0.973], "nearest_contacts_Å": "H···O 1.84, O···H 2.11, H···H 2.28, H···H 2.52, H···O 2.65, H···Si 2.67", "gas's_Bader_charge": 0.0, "from_its_centre_to_the_untouched_film's_nearest_atom_Å": 1.13, "film's_largest_move_Å": "H 1.45", "film's_strain_energy_eV": 0.42, "film's_bonds_changed": "none", "gas's_atoms_from_its_centre_Å": "O -0.05 0.05 -0.01; H 0.24 -0.29 0.86; H 0.48 -0.46 -0.65", "film's_atoms_within_4_Å_of_that_centre": "H -0.21 1.99 -0.83; H -1.02 -2.09 -0.08; O 1.40 -0.38 2.28; H 1.44 2.41 0.62; C -1.69 -2.27 0.76; C -0.37 2.31 -1.86; H -1.06 1.60 -2.31; H -1.08 -2.27 1.67; O 3.07 -0.13 0.30; Si 2.62 0.55 1.70; H 0.59 2.23 -2.39; Si -3.07 -1.04 0.88; O -2.83 0.27 1.84; H -1.53 -0.72 -2.95; O 2.26 -2.39 -0.98; C 2.11 2.29 1.46; O -3.62 -0.45 -0.51; H -2.09 -2.23 -2.21; Si 3.50 -1.36 -0.66; H 1.61 2.65 2.37; H -2.13 -3.26 0.65; C -2.39 -1.39 -2.86"}}, "barrier_to_diffusion_eV": {"r²SCAN+rVV10": 0.55, "rev-vdW-DF2": 0.57, "PBE0-D3(BJ)": 0.57, "r²SCAN": 0.56}, "the_step_across_that_top_in_r²SCAN+rVV10": {"gas's_move_Å": 4.6, "film's_largest_move_Å": 0.6, "smallest_ring_found_that_the_gas_passes_through": "our search found none, but can miss a large one", "top_above_the_minima_on_its_two_sides,_at_the_relaxations'_settings_eV": [0.38, 0.44]}}, "cell 4": {"search": "The potential tried 73 windows and relaxed 96 hops among 97 sites, in 53,943 force calls. The path repeats after 17.2 Å. DFT was run at 6 of its 15 tops, and at 6 of rival paths.", "highest_top": {"energy_above_the_free_gas_eV": {"r²SCAN+rVV10": -0.03, "rev-vdW-DF2": 0.07, "PBE0-D3(BJ)": 0.06, "r²SCAN": 0.15}, "r²SCAN+rVV10": {"zero-point_energy_above_the_free_gas's_eV": 0.09, "gas's_wavenumbers_per_cm": [150, 230, 240, 380, 580, 1640, 3690, 3800], "gas's_bonds_Å": [0.968, 0.971], "nearest_contacts_Å": "H···O 1.80, H···H 2.27, H···H 2.32, H···O 2.37, O···H 2.52, H···C 2.59", "gas's_Bader_charge": -0.01, "from_its_centre_to_the_untouched_film's_nearest_atom_Å": 1.35, "film's_largest_move_Å": "H 1.47", "film's_strain_energy_eV": 0.31, "film's_bonds_changed": "none", "gas's_atoms_from_its_centre_Å": "O -0.07 0.00 -0.01; H 0.54 0.70 -0.28; H 0.53 -0.63 0.42", "film's_atoms_within_4_Å_of_that_centre": "H -0.74 0.44 -2.15; H -1.45 1.46 1.50; O 2.04 -1.50 0.90; H -2.51 0.72 -0.68; H -0.56 2.15 -1.73; H 0.18 -2.69 -1.10; C -0.48 1.42 -2.55; O 1.87 2.13 1.06; H 1.17 -1.75 -2.22; C -0.81 1.91 2.26; H -0.38 1.10 2.85; H -2.91 -0.99 -0.54; C 1.17 -2.62 -1.57; Si 0.52 2.95 1.54; C -3.24 -0.04 -0.97; H -2.00 -1.79 2.26; Si 2.47 -2.55 -0.29; Si 2.26 -1.32 2.50; O 2.27 0.25 2.81; O 0.02 3.75 0.23; H -3.21 -0.14 -2.06; Si 1.18 1.44 -3.33; O 2.36 1.97 -2.36; H -1.23 1.69 -3.30; Si 2.96 1.53 2.10"}}, "barrier_to_diffusion_eV": {"r²SCAN+rVV10": 0.48, "rev-vdW-DF2": 0.49, "PBE0-D3(BJ)": 0.47, "r²SCAN": 0.49}, "the_step_across_that_top_in_r²SCAN+rVV10": {"gas's_move_Å": 2.5, "film's_largest_move_Å": 2.0, "smallest_ring_found_that_the_gas_passes_through": "Si₁₃O₁₃", "top_above_the_minima_on_its_two_sides,_at_the_relaxations'_settings_eV": [0.24, 0.05]}}, "cell 5": {"search": "The potential tried 75 windows and relaxed 97 hops among 99 sites, in 54,707 force calls. The path repeats after 16.6 Å. DFT was run at 5 of its 12 tops, and at 6 of rival paths.", "highest_top": {"energy_above_the_free_gas_eV": {"r²SCAN+rVV10": -0.01, "rev-vdW-DF2": 0.1, "PBE0-D3(BJ)": 0.12, "r²SCAN": 0.18}, "r²SCAN+rVV10": {"it_is": "a converged saddle", "zero-point_energy_above_the_free_gas's_eV": 0.07, "gas's_wavenumbers_per_cm": [100, 150, 220, 360, 440, 1630, 3720, 3840], "gas's_bonds_Å": [0.966, 0.969], "nearest_contacts_Å": "H···O 1.95, H···H 2.26, O···H 2.26, O···H 2.50, H···O 2.65, H···O 2.70", "gas's_Bader_charge": -0.02, "from_its_centre_to_the_untouched_film's_nearest_atom_Å": 0.85, "film's_largest_move_Å": "H 1.91", "film's_strain_energy_eV": 0.35, "film's_bonds_changed": "none", "gas's_atoms_from_its_centre_Å": "O -0.02 -0.04 0.05; H 0.32 0.86 0.17; H 0.06 -0.21 -0.90", "film's_atoms_within_4_Å_of_that_centre": "H -1.73 -1.50 -0.26; H -1.93 0.69 1.49; H 2.13 0.35 -1.61; O 1.45 2.28 0.87; C -1.51 -2.56 -0.29; H -0.95 -2.80 0.62; O 0.54 0.83 2.93; H 3.14 -0.08 -0.22; H -2.55 1.85 0.32; C 2.96 0.68 -0.98; O 0.94 -2.51 -1.87; O -0.11 2.24 -2.39; C -2.50 1.62 1.38; O -1.43 0.10 -3.14; Si 1.14 2.27 2.46; Si 2.66 2.35 -0.28; Si -0.60 -3.08 -1.79; H -1.94 2.41 1.88; Si 1.28 -0.54 3.38; O 0.39 -1.87 3.13; O 2.69 -0.52 2.57; H -2.46 -3.11 -0.26"}}, "barrier_to_diffusion_eV": {"r²SCAN+rVV10": 0.49, "rev-vdW-DF2": 0.55, "PBE0-D3(BJ)": 0.57, "r²SCAN": 0.53}, "the_step_across_that_top_in_r²SCAN+rVV10": {"gas's_move_Å": 1.4, "film's_largest_move_Å": 1.5, "smallest_ring_found_that_the_gas_passes_through": "Si₁₄O₁₄", "top_above_the_minima_on_its_two_sides,_at_the_relaxations'_settings_eV": [0.08, 0.1]}}}, "notes_on_the_results": {"doubts": ["In cell 4, r²SCAN+rVV10 confirmed no saddle at 1 of the path's tops, and slid well aside and below the proposal there, so the value may be too low.", "The search in cell 4 stopped at its limit, so a lower path is more likely to have been missed there.", "The search in cell 5 stopped at its limit, so a lower path is more likely to have been missed there."]}, "run_times": ["r²SCAN+rVV10 relaxation and vibrations of the free gas, in VASP (3 atoms): 507 s on 16 vCPUs (Intel Xeon).", "single points in r²SCAN+rVV10, then rev-vdW-DF2, then r²SCAN, then PBE0-D3(BJ), in VASP, 16 runs (3 to 128 atoms): 158 to 2,000 s each on 16 vCPUs (AMD EPYC, Intel Xeon).", "r²SCAN+rVV10 relaxation of the film alone, in VASP, 9 runs (125 atoms): 247 to 733 s each on 16 vCPUs (AMD EPYC, Intel Xeon).", "the search for sites and paths with the learned potential PET-MAD-S 1.6, 5 runs (128 atoms): 6,233 to 10,604 s each on 16 vCPUs (AMD EPYC).", "r²SCAN+rVV10 relaxation of the gas at a site, in VASP, 20 runs (128 atoms): 136 to 559 s each on 16 vCPUs (AMD EPYC, Intel Xeon).", "r²SCAN+rVV10 search for the saddle at a top, in VASP, 53 runs (128 atoms): 304 to 1,538 s each on 16 vCPUs (AMD EPYC, Intel Xeon).", "r²SCAN+rVV10 relaxations from both sides of the highest top, in VASP, 5 runs (128 atoms): 734 to 1,949 s each on 16 vCPUs (AMD EPYC, Intel Xeon).", "single points in r²SCAN+rVV10, in VASP, 10 runs (125 atoms): 235 to 498 s each on 16 vCPUs (AMD EPYC).", "r²SCAN+rVV10 vibrations of the gas in the held film, in VASP, 10 runs (128 atoms): 774 to 1,407 s each on 16 vCPUs (AMD EPYC, Intel Xeon)."]}